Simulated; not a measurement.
{"step": "Ge–H + H on an anion → bare Ge + H₂, in a cell of charge +1", "site": "a dangling bond on Ge, backed by two Ge and one O", "place": "0.6 Å into the Ge from interface 1, Ge(001) under SiO₂", "stack": "SiO₂ on Ge(001)", "series": ["H that takes the H off one passivated site (at H98, a dangling bond on Ge, backed by two Ge and one O) in a stack of SiO₂ on Ge(001), by that H", "the step X–H + H on an anion → bare X + H₂, in a cell of charge +1 (X is the site's own atom), at the dangling bonds in a stack of SiO₂ on Ge(001)"], "model": "The clean cell has 201 atoms and is 11.4 × 11.4 Å in the plane. It repeats 17 Å of Ge and 12 Å of amorphous SiO₂, with no vacuum. In the plane the Ge has r²SCAN's lattice constant (a = 5.677 Å). The film is one small, fully bonded network of about 2.2 g/cm³, which stands in for the glass. The channel's atoms with one, two and three bonds to O number 2, 5 and 0 at interface 1, and 2, 6 and 0 at interface 2. The cell is one of 48 networks that were annealed by switching bonds under a model of springs, with four H atoms on chosen sorts of site. The learned potential PET-MAD relaxed the lowest, and r²SCAN chose among eight for a low energy, a clean gap, a small field in the channel and a usual density. The cell was aged until 47 anneals and pushes with PET-MAD proposed nothing that r²SCAN put 0.01 eV lower. r²SCAN then relaxed its atoms and its period. A real interface has many local structures, and this is only one.", "method": "Plane-wave PAW DFT in our DFT code, with waves that fade out about a cutoff of 510 eV and end at 561, the one k-point (¼, ¼, ¼) and 0.01 eV of Gaussian smearing. A model of springs sketched routes for this step, with its possible partners and the sides from which they meet. PET-MAD and another learned potential followed those, and proposed 8 routes. The meta-GGA r²SCAN took a single point at each one's top, and relaxed the ends of the lowest 2, with all atoms free in a fixed lattice. It ran a climbing-image nudged elastic band of five inner images on 2 of them, and the one with about the lowest top is given, with a preference for the named bonds and for low ends. The values in the screened hybrid HSE06 and the double range-separated hybrid HISS are single points on r²SCAN's structures. A charge's periodic images are removed by this study's own solution of Komsa and Pasquarello's model for layered dielectrics. A band edge is the bulk's in the same functional, lined up by the potential in its layer. Every functional's start, top and end were solved with a search for lower electronic states. This is one step at one site of one model, and another mechanism can be lower. The energies have no vibrations, tunnelling or temperature.", "known_errors": "Against 10 measured activation energies of H₂'s reaction with dangling bonds and of the H's loss, with zero-point terms, HSE06 was 0.35 eV off on average (16% of their size). That missed our marks, but beat predicting no change between like cases. The others' mean misses were: HISS 0.36 eV (17%), r²SCAN 0.39 eV (18%). At the Si and Ge of a channel, its barriers counted from H₂ in the gas were on average 0.33 eV too low (21%), and its energies to free an H atom 0.48 eV too high (18%). Some of the measured barriers count from H₂ dissolved in the oxide, which could move that first error by 0.1 eV (6%) either way. Those are all in Si, SiGe, SiC or SiO₂, and no other material's, passivant's or step's energy was checked. In 162 cases drawn at random, a wider search from another seed found a top over 0.1 eV lower in r²SCAN for 11, by up to 1.05 eV (65% of its barrier). In 124 cases, VASP's r²SCAN barrier on the same structures differed by 0.01 eV on average (0.9%). A site alone was relaxed once from the clean stack's structure, with no search for lower forms. ", "notes": ["The hybrids' values are single points on r²SCAN's path.", "In HSE06, HISS and r²SCAN the top has a hole in the stack's own bands, or on atoms further from the site. Its energy then may depend on this thin cell, so no barrier or reaction energy uses it.", "In HSE06, HISS and r²SCAN the end has two holes in the stack's own bands, or on atoms further from the site. Its energy then may depend on this thin cell, so no barrier or reaction energy uses it."], "conventions": "The reaction energy is the end's less the start's. Each is this route's own local minimum, with the reactants or the products side by side, and their lowest form can lie well under it. Atoms keep their numbers in the clean stack, but for added ones and the site's own H, which follow those, and z runs across the layers. Each near atom is given in one periodic image, so a bond may cross the cell's edge. An IAO charge is an atom's charge in our DFT code's intrinsic atomic orbitals. This thin cell's gap is wider than the bulk's, so it can hold a carrier on atoms that it would leave in a thick layer.", "bonds_in_r²SCAN": {"broken": ["Ge94–H202", "O172–H203"], "formed": ["H202–H203"]}, "eV over the neutral dangling bond alone, H₂ in the gas and a hole at the valence edge of Ge": {"start": {"HSE06": -1.08, "HISS": -1.34, "r²SCAN": -0.78}}, "paths": {"r²SCAN": {"note": "These energies are of the electronic state that the band followed. With the atoms unmoved, the search for lower states lowered the top by 0.19 eV. Only the start, top and end were searched.", "distance_along_it_angstrom": [0.0, 1.7, 3.18, 4.94, 6.69, 8.04, 8.92], "uncorrected_energy_eV": [0.0], "lengths_angstrom": {"Ge94–H202": [1.53, 1.55, 2.31, 2.62, 3.32, 2.91, 2.68], "O172–H203": [1.01, 0.99, 2.24, 2.36, 2.81, 2.88, 2.98], "H202–H203": [2.78, 1.5, 0.75, 0.74, 0.74, 0.74, 0.74]}}}, "hydrogen's_vibrations_in_r²SCAN": {"moving_atoms_with_all_others_held": ["H202", "H203"], "harmonic_modes_per_cm": {"start": [570, 722, 806, 1302, 2103, 2685], "top": [247, 335, 495, 531, 563, 4406], "end": [329, 405, 464, 552, 588, 4403]}, "note": "The top's unstable mode needs atoms that are held here, so it isn't among these, and the top's zero-point term keeps a mode too many.", "zero_point_energy_to_add_eV": {"barrier": {"H": -0.1, "D": -0.071}, "reverse_barrier": {"H": -0.01, "D": -0.007}, "reaction_energy": {"H": -0.09, "D": -0.063}}}, "electrons_in_HSE06": {"gap of Ge, eV": 0.67, "start": {"iao_charges": {"H202": -0.09, "H203": 0.4, "Ge94": 0.6, "O172": -0.73}}, "top": {"iao_charges": {"H202": 0.02, "H203": -0.01, "Ge94": 0.54, "O172": -0.84}, "hirshfeld_spins": {"Ge94": 0.49, "Ge86": 0.1, "Ge85": 0.08}}, "end": {"iao_charges": {"H202": 0.02, "H203": 0.0, "Ge94": 0.45, "O172": -0.84}}}, "ends_in_r²SCAN": {"start": [{"atom": "H202", "bonds_angstrom": {"Ge94": 1.532}}, {"atom": "H203", "bonds_angstrom": {"O172": 1.013}}, {"atom": "Ge94", "bonds_angstrom": {"H202": 1.532, "O173": 1.782, "Ge86": 2.435, "Ge85": 2.443}, "bond_angles_degrees": [101.6, 103.7, 105.3, 108.1, 117.4, 118.6]}, {"atom": "O172", "bonds_angstrom": {"H203": 1.013, "Si129": 1.689, "Ge91": 1.986}, "bond_angles_degrees": [114.8, 120.4, 122.8]}], "end": [{"atom": "H202", "bonds_angstrom": {"H203": 0.741}}, {"atom": "H203", "bonds_angstrom": {"H202": 0.741}}, {"atom": "Ge94", "bonds_angstrom": {"O173": 1.791, "Ge86": 2.582, "Ge85": 2.642}, "bond_angles_degrees": [86.8, 102.0, 108.0]}, {"atom": "O172", "bonds_angstrom": {"Si129": 1.624, "Ge91": 1.782}, "bond_angles_degrees": [125.5]}]}, "near_atoms_in_r²SCAN_angstrom": {"start": {"H203": [1.55, 1.74, -0.64], "H202": [1.55, -0.73, -1.93], "O173": [0.01, -2.06, -0.35], "O175": [-1.9, 0.87, -0.68], "Si112": [-1.27, 2.21, -0.03], "O197": [-0.3, -0.11, 2.82], "O167": [2.02, 0.07, 1.67], "Ge94": [0.44, -1.78, -2.06], "O189": [-2.5, -1.83, 0.5], "O170": [0.15, 2.55, -0.78], "O172": [2.43, 1.24, -0.66], "O200": [-0.94, 2.13, 1.57], "Si115": [-1.3, -2.86, 0.17], "Si117": [1.22, -0.63, 2.9], "Si110": [-1.44, 1.03, 2.68], "O144": [-2.73, 0.43, 1.95], "Si129": [3.16, 0.74, 0.79], "Ge85": [-1.26, -0.76, -3.48], "Ge96": [0.39, 3.62, -2.25], "Ge91": [3.42, 1.35, -2.37], "O147": [-1.69, -3.85, -1.06], "O157": [4.23, -0.29, 0.21], "Ge88": [1.59, 2.17, -3.74], "O166": [3.83, 2.06, 1.4], "Ge86": [1.49, -3.59, -3.3], "O171": [1.65, 4.65, -1.59], "Ge81": [4.36, -0.65, -3.44], "Ge73": [2.93, -2.17, -4.77]}, "top, those over 0.1 Å from the start": {"H203": [0.0, 0.0, 0.0], "H202": [0.53, 0.46, -0.24], "O173": [0.22, -2.35, -0.4], "O175": [-2.12, 0.96, -0.63], "Si112": [-1.48, 2.32, -0.04], "O197": [-0.15, 0.14, 2.76], "O167": [2.23, 0.01, 1.67], "O189": [-2.2, -1.72, 0.54], "O170": [-0.11, 2.74, -0.77], "O172": [2.56, 1.13, -0.7], "O200": [-1.16, 2.29, 1.57], "Si115": [-1.2, -2.92, 0.17], "Si117": [1.31, -0.53, 2.88], "Si110": [-1.42, 1.13, 2.69], "O144": [-2.69, 0.39, 2.06], "Si129": [3.28, 0.75, 0.71], "Ge91": [3.37, 1.33, -2.27], "O157": [4.46, -0.24, 0.26], "Ge86": [1.63, -3.57, -3.37]}, "end, those over 0.1 Å from the start": {"H203": [-0.05, 0.07, 0.2], "H202": [0.46, 0.55, -0.04], "O173": [0.26, -2.29, -0.28], "O175": [-2.15, 0.95, -0.63], "Si112": [-1.51, 2.32, -0.04], "O197": [-0.13, 0.17, 2.78], "O167": [2.25, 0.02, 1.68], "Ge94": [0.92, -1.48, -1.73], "O189": [-2.23, -1.76, 0.51], "O170": [-0.14, 2.72, -0.79], "O172": [2.57, 1.2, -0.67], "O200": [-1.19, 2.29, 1.56], "Si115": [-1.15, -2.91, 0.17], "Si117": [1.32, -0.52, 2.88], "Si110": [-1.42, 1.13, 2.69], "O144": [-2.66, 0.35, 2.06], "Si129": [3.29, 0.77, 0.72], "Ge85": [-1.1, -0.9, -3.33], "Ge91": [3.37, 1.33, -2.26], "O157": [4.45, -0.24, 0.24], "Ge86": [1.38, -3.48, -3.29], "O171": [1.57, 4.69, -1.66]}}, "other_routes_in_r²SCAN": ["Its top lies 0.43 eV under the given one's, and in it Ge94–O147 also forms."], "run_times": ["r²SCAN relaxation in our DFT code (201 atoms): 65 s on 16 vCPUs (AMD EPYC).", "r²SCAN single point with a search for lower states in our DFT code, 3 runs (200 to 202 atoms): 143 to 1,049 s each on 16 vCPUs (AMD EPYC, AMD EPYC 9755, Intel Xeon).", "sketches of the reaction's routes from a model of springs: 5 s on 2 vCPUs (AMD EPYC).", "searches for saddles and their ends with a learned potential, and not DFT (202 atoms): 48 s on one shared H100.", "r²SCAN single point in our DFT code, 8 runs (202 atoms): 50 to 108 s each on 16 vCPUs (AMD EPYC, AMD EPYC 9755, Intel Xeon).", "r²SCAN relaxation of a reaction's end in our DFT code, 10 runs (200 to 202 atoms): 106 to 303 s each on 16 vCPUs (AMD EPYC, AMD EPYC 9755, Intel Xeon).", "search of the reaction's routes with the learned potential PET-MAD (202 atoms): 793 s on 16 vCPUs (AMD EPYC).", "r²SCAN relaxation of a reaction's end in our DFT code (202 atoms): 13 s on one H100.", "r²SCAN elastic band in our DFT code, 2 runs (202 atoms): 68 to 69 s each on one H100.", "r²SCAN single point with a search for lower states in our DFT code, 3 runs (202 atoms): 14 to 26 s each on one H100.", "HSE06 single point with a search for lower states in our DFT code (202 atoms): 2,084 s on 32 vCPUs (AMD EPYC 9755).", "HSE06 single point with a search for lower states in our DFT code, 5 runs (200 to 202 atoms): 44 to 91 s each on one H100.", "HISS single point with a search for lower states in our DFT code, 6 runs (200 to 202 atoms): 55 to 135 s each on one H100.", "r²SCAN displacements of hydrogen in our DFT code, 3 runs (202 atoms): 456 to 950 s each on 16 vCPUs (AMD EPYC, Intel Xeon)."]}